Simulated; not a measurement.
{"formula": "Sb2AsS2", "space_group": "C2/m", "property": "core-level shift in X-ray photoemission", "of": {"line": "As 3d", "reference": "arsenic, in space group 166"}, "method": {"name": "r²SCAN without spin–orbit coupling, with a core electron taken out of one atom in a supercell of 50 atoms, and the valence electrons relaxed (ΔSCF). Our own script subtracts the reference crystal's result", "program": "VASP 6.6.1, with our DFT code and pydefect 0.10.1 for a charged supercell's images", "known_error": "In our tests on 31 lines of mostly covalent crystals with a gap and no oxygen or halogen, it missed the measured shifts by 0.3 eV on average, usually too high, and by about 0.9 in diamond, AlN and ZnS, while in ionic oxides most shifts were about 1 eV too high."}, "notes": ["The hole leaves the supercell charged. The screening part includes a correction of +0.13 eV for its periodic images, with the electrons' permittivity of 12.5 to 16.1 that our DFT code gives in r²SCAN.", "Counted from the valence band's top, as the known error's measurements of such crystals are too, a shift tells as much of that top as of the atom's charge. Counted from the Fermi level, as most spectra are, the line would lie higher by up to that top's real distance from the conduction band. The top is r²SCAN's, whose error differs between kinds of state, so a small shift between two crystals with unlike tops may be the functional's.", "If the valence band's top is mainly of the p states of Sb, spin–orbit coupling would raise it, and the shift with it, by tenths of an eV.", "A positive shift is a higher binding energy than the reference's. The initial-state part is from the level's depth in the ground state, and the screening part is positive where the hole is screened less well than in the reference. Satellites, vibrations and surfaces are left out.", "The level's depth is from the crystal's own cell, and the screening part from two runs of the supercell with the same settings, with the hole and without. There the hole's atom is a species of its own, and the others may have softer PAW files.", "The reference was calculated at its measured structure."], "caution": "Some of these results are doubtful; see the notes after them.", "values": {"binding_energy_from_the_valence_band_top_eV": 40.89, "binding_energy_shift_eV": -0.81, "initial_state_part_eV": -0.9, "screening_part_eV": 0.09, "counted_from": "the valence band's top", "reference_counted_from": "the Fermi level"}, "structure": {"cell": {"a": 10.886, "b": 3.95, "c": 12.748, "beta": 116.45}, "sites": [["Sb", "4i", 0.0499, 0, 0.3301], ["Sb", "4i", 0.1909, 0, 0.1011], ["As", "4i", 0.3949, 0, 0.5117], ["S", "4i", 0.2037, 0, 0.737], ["S", "4i", 0.3996, 0, 0.0748]], "relaxed_in": "r²SCAN+rVV10", "starting_structure": "a measured one from the Crystallography Open Database"}, "ground_state": {"method": "r²SCAN+rVV10", "program": "our DFT code", "energy_above_hull_meV_per_atom": 0, "magnetic_order": "none"}, "notes_on_the_results": {"notes": ["In the supercell of the reference, arsenic, the hole raises the Fermi level by 0.2 eV, so these energies may all be too low by up to that much.", "The remaining notes are on the crystal's structure and ground state.", "In r²SCAN+rVV10, a gap as narrow as this crystal's is often half the real one, or less."]}, "run_times": {"this_property": ["Our DFT code, r²SCAN DFPT permittivity and Born charges with their ground state (10 atoms, 144 k-points, 144-point k-mesh for the density and further k-points of its own for the field's response): 79 s on 16 vCPUs (AMD EPYC).", "pydefect, image-charge correction: 2 s on 4 vCPUs (Intel Xeon).", "Its runs, timed or not, include those on its reference."]}}